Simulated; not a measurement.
{"formula": "C6H10CoN2O8", "space_group": "C2/c", "property": "relaxed structure and formation energy", "method": {"name": "r²SCAN+U+rVV10 (U = 2.3 eV on Co)", "program": "dft", "known_error": "On molecular and organic crystals with hydrogen in our tests, none with a Hubbard U, it put 14 formation energies 0.1 eV per atom below their measured enthalpies, and made volumes 5% too small, on average. Its competing phases and elements may have used any of our builds. Put on one zero, their energies agreed within 0.13 meV per atom in nine of ten, but about one magnetic run in fifty ended in another state."}, "notes": ["A learned potential took the relaxation's first steps, and DFT finished it. No distortion of lower symmetry was looked for, except any that an order of spins or orbitals brings, so the crystal may be unstable against one.", "The hull is built from a list of measured and predicted phases of these elements, in the same method. Most of those were relaxed by a learned potential and then loosely by DFT, which in a few left the potential's cell as it was.", "The energies of the metals with a U, and of O₂, F₂ and Cl₂, each have a shift that is fitted to measured formation enthalpies.", "The formation energy leaves out zero-point energy, which matters with so much hydrogen.", "An organic compound can lie far above the hull and still keep, since its bonds change only over high barriers.", "The groups are judged by their atoms' distances, and leave out bonds to metals.", "A label such as H1 counts that element's sites, in the structure's order.", "The formation energy is relative to N₂ molecules, H₂ molecules, Co's fitted energy, graphite and O₂'s fitted energy.", "Our list of phases has no other structure of this formula, so none was compared.", "In our tests on oxides, the gap in r²SCAN with a U missed measured ones by 0.5 eV on average, and was about as often too wide as too narrow.", "r²SCAN+U+rVV10 can choose the wrong magnetic order, or give one to a crystal that really has none."], "caution": "Some of these results are doubtful; see the notes after them.", "values": {"formation_energy_eV_per_atom": -0.775, "energy_above_hull_meV_per_atom": 141, "band_gap_eV": 2.46, "gap_is_direct": false, "least_direct_gap_eV": 2.56, "density_g_per_cm3": 2.0, "volume_Å3_per_atom": 9.15, "magnetic_order": "antiferromagnetic", "kind_of_order_is_decided_in_this_method": false, "net_moment_μB_per_formula_unit": 0.0, "covalent_groups_of_non_metals_per_formula_unit": {"C6H2N2O4": 1, "H2O": 4}, "dimensions_of_bonding": 1, "is_polar": false, "nearest_neighbours_Å": {"H–O": 0.97, "H–C": 1.08, "C–O": 1.23, "N–C": 1.33, "Co–O": 2.08}, "neighbours": {"N": "2 C at 1.33 and 1.34 Å (120° apart) and 1 Co at 2.11 Å", "H1": "1 C at 1.08 Å", "H2 and H5": "1 O at 0.98 to 1.00 Å, facing 1 O at 1.59 to 1.69 Å (O–H···O 173 to 177°)", "H3 and H4": "1 O at 0.97 to 0.98 Å, facing 1 O at 1.81 to 1.97 Å (O–H···O 160 to 165°)", "Co": "4 O (2 at 2.08 and 2 at 2.10 Å) and 2 N at 2.11 Å [CoO₄N₂ octahedron, angles 78 to 102°]", "C1": "1 N at 1.34 Å and 2 C at 1.40 and 1.51 Å", "C2": "1 H at 1.08 Å, 1 N at 1.33 Å and 1 C at 1.39 Å (N–C–C 120°)", "C3": "2 O at 1.23 and 1.28 Å (125° apart) and 1 C at 1.51 Å", "O1": "1 C at 1.23 Å", "O2": "1 C at 1.28 Å and 1 Co at 2.08 Å (C–O–Co 116°)", "O3": "2 H at 0.98 and 1.00 Å (105° apart) and 1 Co at 2.10 Å", "O4": "2 H at 0.97 and 0.98 Å (108° apart)"}, "lowest_mixture_of_other_formulas": [{"formula": "(NH4)4(CO3)(HCO3)2·H2O", "space_group": "Fmm2", "share_of_atoms": 0.685, "formation_energy_eV_per_atom": -0.93, "structure_is_from": "the Materials Project"}, {"formula": "CoCO3", "space_group": "R-3c", "share_of_atoms": 0.185, "formation_energy_eV_per_atom": -1.506, "structure_is_from": "the Materials Project"}, {"formula": "C", "share_of_atoms": 0.13}], "energy_above_that_mixture_meV_per_atom": 141}, "measured": ["Measured at 100 K: a = 12.545 Å, b = 7.387 Å, c = 11.876 Å and β = 111.12° (Mirzaei et al., CrystEngComm, 2014; COD 7235396). The relaxed volume is 3.8% smaller. In the measured cell, the relaxed fractional coordinates put every atom but H within 0.09 Å of its measured place, and every H within 0.20 Å. A measured place of H is often rough, above all where it was found with X-rays, which hardly see H and put it too near the atom that it is bonded to.", "Measured: volume 9.51 Å³/atom (100 K, diffraction)."], "structure": {"cell": {"a": 12.455, "b": 7.252, "c": 11.706, "beta": 110.86}, "sites": [["N", "8f", 0.0905, 0.2047, 0.8584], ["H", "8f", 0.0905, 0.0801, 0.3435], ["H", "8f", 0.1087, 0.2359, 0.1229], ["H", "8f", 0.1799, 0.2993, 0.5812], ["H", "8f", 0.1842, 0.0933, 0.6274], ["H", "8f", 0.2337, 0.2152, 0.2192], ["Co", "4c", 0.25, 0.25, 0], ["C", "8f", 0.042, 0.3641, 0.8084], ["C", "8f", 0.0488, 0.047, 0.8027], ["C", "8f", 0.0795, 0.4722, 0.3931], ["O", "8f", 0.014, 0.3395, 0.3791], ["O", "8f", 0.1764, 0.4896, 0.4798], ["O", "8f", 0.1829, 0.1775, 0.1346], ["O", "8f", 0.1808, 0.2216, 0.6499]], "relaxed_in": "r²SCAN+U+rVV10 (U = 2.3 eV on Co)", "before_relaxation": {"source": "a measured one from the Crystallography Open Database", "space_group": "C2/c", "cell": {"a": 12.545, "b": 7.387, "c": 11.876, "beta": 111.12}, "sites": [["N", "8f", 0.0905, 0.2032, 0.8582], ["H", "8f", 0.0838, 0.0634, 0.3349], ["H", "8f", 0.1172, 0.2381, 0.123], ["H", "8f", 0.1792, 0.2954, 0.589], ["H", "8f", 0.1876, 0.1177, 0.6246], ["H", "8f", 0.2245, 0.2174, 0.2025], ["Co", "4c", 0.25, 0.25, 0], ["C", "8f", 0.0423, 0.3599, 0.8074], ["C", "8f", 0.048, 0.0479, 0.8024], ["C", "8f", 0.0814, 0.4774, 0.3909], ["O", "8f", 0.0171, 0.3468, 0.3771], ["O", "8f", 0.1789, 0.4949, 0.4757], ["O", "8f", 0.1806, 0.1877, 0.1318], ["O", "8f", 0.1822, 0.2255, 0.6469]]}}, "notes_on_the_results": {"notes": ["The lowest orders that were compared lie within 1 meV per magnetic atom of each other, so in this method the crystal would order only below about 10 K, if at all, unless other pairs of spins couple more strongly.", "The strongest bonds, judged by their lengths, form chains and separate H₂O groups, and the shortest contact between those is H–O at 1.59 Å. Between atoms other than H it is O–O at 2.59 Å.", "The relaxed crystal is itself among the listed phases, and the Materials Project or the COD lists a sample in its space group.", "The magnetic order is undecided, since the lowest states are too close to rank with confidence.", "The gap depends on the order: in r²SCAN+U+rVV10 and on the same k-points, another state, with a net moment of 3.0 μB per formula unit, has a gap that is 0.11 eV narrower.", "Occupations of the d shells' natural orbitals, out of 1 for each spin, with U = 2.3 eV on Co: Co, majority 1.00 × 3, 0.99 × 2 and minority 0.99, 0.97, 0.13 × 2, 0.03.", "The electrons with a U may settle in several states, and this is the lowest that a search found in this cell.", "The band gap is indirect, from the zone-boundary point k = (0.5, 0.5, 0) to Γ. The least direct gap lies at Γ. Here k is in the reciprocal axes of the conventional cell."]}, "run_times": {"relaxation_and_ground_state": ["The learned potential PET-OMat, first guess at the structure, which DFT may not use (54 atoms): 30 s on 4 vCPUs (AMD EPYC).", "r²SCAN+U+rVV10 single point, 17 runs: from 6 s (54 atoms, 15 k-points, spin-polarised, light settings) to 29 s (108 atoms, 8 k-points, spin-polarised, light settings) on 16 vCPUs, summing to 4.2 min.", "r²SCAN+U+rVV10 search for the lowest filling of the orbitals, 2 runs (54 atoms, 9 k-points, spin-polarised, light settings): 35 s to 2.5 min each on 16 vCPUs (Intel Xeon).", "r²SCAN+U+rVV10 relaxation, 3 runs (54 atoms, spin-polarised): from 38 s (75 k-points, 2 steps) to 82 s (24 k-points, 13 steps) on 16 vCPUs (AMD EPYC), summing to 3.3 min.", "r²SCAN+U+rVV10 single point with band energies, 2 runs (54 atoms, 75 k-points, spin-polarised): 79 s (bands at 90 k-points) and 91 s (bands at 51 k-points) on 16 vCPUs (Intel Xeon).", "Together these used 3.6 vCPU-hours."]}}